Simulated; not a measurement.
{"formula": "K2CaMnBr6", "space_group": "R-3", "property": "magnetocrystalline anisotropy and orbital moments", "method": {"name": "r²SCAN with spin–orbit coupling, in the projected form, by second variation", "program": "dft", "known_error": "On insulators with first-row d³ or high-spin d⁵ ions in our tests, it missed the measured anisotropy by up to 0.35 meV per magnetic atom. On eight of those in the DFT code, second variation missed by up to 0.13 meV, which was half of that crystal's measured value, and gave the wrong sign for one with a tiny anisotropy. r²SCAN has no unique form for spins that can tilt. On 60 random magnets with small cells, in the DFT code but with older PAW data and coarser k-meshes, the spin–orbit part in its multicollinear form, which we trust less, differed from the projected form's by a median of 21%, and had the other sign for 6. In the projected form, second variation came within 10% of self-consistent runs for 56 of the 58 of those that had both."}, "notes": ["In the calculated order, spins are opposed in all of the Mn–Mn pairs at 7.55 Å and in none at 7.71 Å. The real crystal's pattern can be another.", "Spin–orbit coupling is added to the collinear state by second variation. In r²SCAN the spin moments within atomic spheres are Mn ±4.51 μB. This calculation leaves out the U, so its moments and gap differ from the ground state's. Without spin–orbit coupling, and on a rough k-mesh, the gap is about 3.7 eV.", "The anisotropy is for 0 K, and includes the dipolar energy. We haven't tested the orbital moments against measurements.", "The remaining notes are on the crystal's structure and ground state.", "In our tests on five chlorides and bromides, the gap in r²SCAN with a U was up to 1.5 eV too narrow.", "r²SCAN+U+rVV10 can choose the wrong magnetic order, or give one to a crystal that really has none."], "caution": "Some of these results are doubtful; see the notes after them.", "values": {"anisotropy_constant_MJ_per_m3": -0.011, "anisotropy_energy_meV_per_magnetic_atom": -0.022, "easy_plane_at_right_angles_to": "c", "direction_is_clear_of_the_known_error": false, "orbital_moments_μB": {"spins along c": {"Mn": 0.012}, "spins along a": {"Mn": 0.012}}}, "structure": {"cell": {"a": 7.709, "c": 18.293}, "sites": [["K", "6c", 0, 0, 0.2649], ["Ca", "3a", 0, 0, 0], ["Mn", "3b", 0, 0, 0.5], ["Br", "18f", 0.0145, 0.4259, 0.2491]], "relaxed_in": "r²SCAN+U+rVV10 (U = 1.7 eV on Mn)", "starting_structure": "a calculated one from the Alexandria database"}, "ground_state": {"method": "r²SCAN+U+rVV10", "program": "dft", "energy_above_hull_meV_per_atom": 38, "magnetic_order": "antiferromagnetic"}, "notes_on_the_results": {"notes": ["The spins come out lying in the plane at right angles to c. Along c they cost 0.0219 meV per magnetic atom more, so K = −0.0112 MJ/m³. K is less than semilocal functionals usually miss by in an insulator, so which direction is easier isn't settled.", "In meV per magnetic atom, the energy along a less that along c is made of −0.0001 from spin–orbit coupling in second variation and −0.0219 from the dipolar fields between the atoms (without a sample's shape). Half the change in each element's spin–orbit energy is K −0.0002, Ca +0.0000, Mn −0.0037, Br +0.0036. That splits what two elements cause together equally between them, and would add up to the first part if second order were exact.", "Orbital moments are means over a site's atoms, projected on orthogonalised (Löwdin) atomic orbitals, in second variation, and positive where parallel to the atom's spin.", "The dipolar part is summed over the spin density of the run without spin–orbit coupling. It leaves out each atom's field on itself, taking an atom to be all the points that lie nearest to it. With touching spheres as the atoms, it would be −0.0213 meV per magnetic atom, in place of −0.0219.", "In its projected form, r²SCAN sees the spin density only along the direction that is being tested, so a tilt of the spins away from that direction has no exchange field.", "By the DFT code's own check, second variation's spin–orbit part may be off even in sign, through terms of higher order in the coupling or too coarse a k-mesh.", "The finest k-mesh has 200 points, with a smearing of 0.05 eV. The directions are compared by their free energies at that smearing. The PAW data and the cutoff, of 528 eV, are the defaults of the DFT code.", "The remaining notes are on the crystal's structure and ground state.", "The spins lie 7.5 Å or more apart and hardly couple, so they would be paramagnetic at all but the lowest temperatures."]}, "run_times": {"this_property": ["r²SCAN single point (20 atoms, 25 k-points, spin-polarised): 16 s on 8 vCPUs (Intel Xeon).", "NumPy and SciPy, dipolar sum over the spin density: 16 s on 8 vCPUs (Intel Xeon).", "r²SCAN single point with force-theorem magnetic anisotropy, continued from the converged state, 2 runs (20 atoms, 25 k-points, spin-polarised): 50 s and 2.6 min (200-point k-mesh for the non-self-consistent bands) on 8 vCPUs (Intel Xeon).", "Together these used 32 vCPU-minutes."]}}